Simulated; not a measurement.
{"material": "TiN(001) on Ti-ended Ti₂SC(0001) (211 MAX structure)", "family": "metal films on conducting carbides and nitrides", "design": {"metal": "TiN(001)", "substrate": "Ti2SC(0001):Ti"}, "interface": "TiN(001) on Ti-ended Ti₂SC(0001) (211 MAX structure)", "metal_structure": "rock salt", "model": "A clean film on a clean face, at 0 K. It is strained to a common cell with at least six of its atoms to a layer, and never to a smaller one or a multiple of that, even where the two lattices match, so it usually meets the face at many different sites. The work of adhesion is the work to part them, or twice the metal's surface energy if that is less. The contact angle follows from it by the Young–Dupré equation.", "method": "r²SCAN+rVV10 with PAW at 450 eV, in the DFT code. The learned potential PET-MAD searched for the face's reconstruction and the film's placing, and DFT relaxed the lowest that it found, with the ceramic's lower half held and the film's outer layers rigid. There is no dipole correction. Each material's crystal and surface energy, and an insulator's band edges, were calculated once beforehand, and aren't among this design's timed runs.", "check_against_measurements": {"summary": "The work of adhesion was compared with published wetting, mostly read at second hand (Samsonov 1980, Xiao 1996, Nicholas 1998, Frage 2002, and others). Nearly all is of liquid drops, whose works were divided by 0.78, the median ratio of the liquids' measured tensions to the calculated surface energies. Only six pairs on these crystals were scored, too few for a verdict. Changes between Ag, Cu, Co and Ni on TiN were 0.89 J/m² off, against 1.68 for predicting none. The one change of substrate was 2.7 J/m² off, against a single doubtful angle for Co on ZrN, so the least change is supported only for a change of metal. On TiN and TiC, Ag, Cu, Co and Sn came out 0.5 to 1.2 J/m² too high. Pairs that reacted in the laboratory or were disputed were left out, though some are allowed here, such as Co on TiC. The angle was not scored, and the height is unchecked. Those six are all on the rock salt structure. Two that were found later, Cu on Mo₂C and Ag on Ti₂SnC, were missed by 0.1 and 0.2 J/m². The second was calculated to wet fully, so its value is just twice silver's surface energy. The other structures are unchecked, as are films of Sb, Bi and compounds.", "properties": {"work of adhesion": {"bar": "missed, with an error in a change of 1.30 J/m² where at most 0.45 was allowed, on 4 independent changes where 8 were needed", "least_change_taken_as_resolved": "1.5 J/m²"}}}, "warnings": ["This face's ending names its highest atoms, or an ionic crystal's highest cation, which needn't make up its whole outer plane.", "The film is perfectly ordered, and none of its elements is let gather at a face. Its contact angle is only formal."], "caution": "Some of these results are doubtful; see the notes after them.", "work_of_adhesion_J_per_m2": 3.0, "work_to_part_J_per_m2": 3.0, "work_to_part_before_sides_relax_J_per_m2": 3.69, "work_to_part_by_PET_MAD_J_per_m2": 2.56, "given_back_as_sides_relax_J_per_m2": {"film": 0.47, "ceramic": 0.22}, "contact_angle_degrees": 47, "metal_surface_energy_J_per_m2": 1.78, "ceramic_surface_energy_mean_of_both_faces_J_per_m2": 2.76, "first_layer_above_highest_ceramic_atom_angstrom": 2.13, "first_layer_to_nearest_ceramic_atom": {"N–S": {"least_angstrom": 5.67, "mean_angstrom": 6.06, "film_atoms": 11, "film_atoms_near_the_least": 1, "near_means_within_angstrom": 0.35}, "N–Ti": {"least_angstrom": 2.13, "mean_angstrom": 2.26, "film_atoms": 11, "film_atoms_near_the_least": 11, "near_means_within_angstrom": 0.35}, "N–C": {"least_angstrom": 3.17, "mean_angstrom": 3.44, "film_atoms": 11, "film_atoms_near_the_least": 6, "near_means_within_angstrom": 0.35}, "Ti–S": {"least_angstrom": 6.23, "mean_angstrom": 6.37, "film_atoms": 11, "film_atoms_near_the_least": 11, "near_means_within_angstrom": 0.35}, "Ti–Ti": {"least_angstrom": 2.55, "mean_angstrom": 2.74, "film_atoms": 11, "film_atoms_near_the_least": 11, "near_means_within_angstrom": 0.35}, "Ti–C": {"least_angstrom": 3.4, "mean_angstrom": 3.57, "film_atoms": 11, "film_atoms_near_the_least": 10, "near_means_within_angstrom": 0.35}}, "in_the_top_angstrom_of_a_cell_of_the_bare_face": "1 Ti", "area_angstrom2": 106.1, "film_principal_strains": [0.0696, 0.0105], "angle_as_laid_between_film_shortest_in_plane_bond_and_face_shortest_repeat_degrees": 3.2, "k_mesh": [3, 3, 1], "crystals": ["Ti₂SC is indexed in P63/mmc, with a = 3.195 Å, c = 11.201 Å, as DFT relaxed it. It started from the Crystallography Open Database's entry 9008971, which PET-MAD relaxed first."], "structure_relaxed_by_PET_MAD": {"cell_angstrom": [[-4.793, -8.302, 0.0], [11.184, -2.767, 0.0], [0.0, 0.0, 28.987]], "elements": ["S", "S", "S", "S", "S", "S", "S", "S", "S", "S", "S", "S", "Ti", "Ti", "Ti", "Ti", "Ti", "Ti", "Ti", "Ti", "Ti", "Ti", "Ti", "Ti", "C", "C", "C", "C", "C", "C", "C", "C", "C", "C", "C", "C", "Ti", "Ti", "Ti", "Ti", "Ti", "Ti", "Ti", "Ti", "Ti", "Ti", "Ti", "Ti", "S", "S", "S", "S", "S", "S", "S", "S", "S", "S", "S", "S", "Ti", "Ti", "Ti", "Ti", "Ti", "Ti", "Ti", "Ti", "Ti", "Ti", "Ti", "Ti", "C", "C", "C", "C", "C", "C", "C", "C", "C", "C", "C", "C", "Ti", "Ti", "Ti", "Ti", "Ti", "Ti", "Ti", "Ti", "Ti", "Ti", "Ti", "Ti", "Ti", "Ti", "Ti", "Ti", "Ti", "Ti", "Ti", "Ti", "Ti", "Ti", "Ti", "N", "N", "N", "N", "N", "N", "N", "N", "N", "N", "N", "Ti", "Ti", "Ti", "Ti", "Ti", "Ti", "Ti", "Ti", "Ti", "Ti", "Ti", "N", "N", "N", "N", "N", "N", "N", "N", "N", "N", "N", "Ti", "Ti", "Ti", "Ti", "Ti", "Ti", "Ti", "Ti", "Ti", "Ti", "Ti", "N", "N", "N", "N", "N", "N", "N", "N", "N", "N", "N", "Ti", "Ti", "Ti", "Ti", "Ti", "Ti", "Ti", "Ti", "Ti", "Ti", "Ti", "N", "N", "N", "N", "N", "N", "N", "N", "N", "N", "N"], "positions_angstrom": [[3.195, -7.38, 5.5], [-0.0, -7.38, 5.5], [-3.196, -7.38, 5.5], [4.793, -4.612, 5.5], [1.597, -4.612, 5.5], [-1.598, -4.612, 5.5], [6.39, -7.38, 5.5], [6.39, -1.845, 5.5], [3.195, -1.845, 5.5], [-0.0, -1.845, 5.5], [7.988, -4.612, 5.5], [4.793, -10.147, 5.5], [1.597, -6.457, 7.004], [-1.599, -6.457, 7.004], [6.39, -9.224, 7.004], [3.194, -3.69, 7.004], [-0.001, -3.69, 7.004], [7.988, -6.457, 7.004], [4.792, -6.457, 7.004], [-0.001, -9.224, 7.004], [1.597, -0.922, 7.004], [9.585, -3.69, 7.004], [6.39, -3.69, 7.004], [3.194, -9.224, 7.004], [4.793, -8.302, 8.258], [1.597, -8.302, 8.258], [-1.598, -8.302, 8.258], [6.391, -5.534, 8.258], [3.195, -5.534, 8.258], [-0.0, -5.534, 8.258], [7.988, -8.302, 8.258], [7.988, -2.767, 8.258], [4.793, -2.767, 8.258], [1.597, -2.767, 8.258], [9.586, -5.534, 8.258], [6.391, -11.069, 8.258], [3.196, -7.38, 9.351], [0.0, -7.38, 9.351], [-3.195, -7.38, 9.351], [4.793, -4.612, 9.351], [1.598, -4.612, 9.351], [-1.598, -4.612, 9.351], [6.391, -7.38, 9.351], [6.391, -1.845, 9.351], [3.196, -1.845, 9.351], [0.0, -1.845, 9.351], [7.989, -4.612, 9.351], [4.793, -10.147, 9.351], [1.589, -6.47, 11.061], [-1.591, -6.458, 11.053], [6.399, -9.217, 11.066], [3.193, -3.71, 11.057], [-0.003, -3.679, 11.041], [7.986, -6.453, 11.057], [4.788, -6.478, 11.071], [0.001, -9.245, 11.062], [1.616, -0.912, 11.043], [9.579, -3.662, 11.042], [6.376, -3.7, 11.058], [3.185, -9.229, 11.066], [3.177, -7.402, 12.788], [-0.007, -7.432, 12.763], [-3.175, -7.362, 12.768], [4.776, -4.662, 12.779], [1.561, -4.621, 12.745], [-1.589, -4.626, 12.747], [6.398, -7.377, 12.778], [6.392, -1.89, 12.787], [3.179, -1.889, 12.756], [0.01, -1.763, 12.69], [7.99, -4.574, 12.746], [4.795, -10.085, 12.776], [4.774, -8.281, 13.942], [1.539, -8.359, 13.918], [-1.584, -8.379, 13.883], [6.427, -5.581, 13.906], [3.13, -5.576, 13.9], [-0.03, -5.472, 13.864], [-3.113, -5.548, 13.928], [7.988, -2.746, 13.917], [4.78, -2.905, 13.916], [1.59, -2.732, 13.845], [-1.62, -2.662, 13.802], [0.042, 0.095, 13.864], [1.434, -6.475, 14.94], [-1.439, -6.592, 14.973], [6.44, -9.096, 15.021], [3.054, -3.793, 15.034], [-0.059, -3.369, 14.887], [8.134, -6.474, 14.958], [4.757, -6.439, 15.038], [-0.056, -9.48, 15.001], [1.555, -0.898, 15.029], [9.704, -3.55, 14.964], [6.474, -3.844, 15.037], [3.107, -9.201, 15.027], [6.576, -10.908, 17.274], [-1.922, -10.184, 17.312], [0.435, -8.171, 17.323], [2.246, -10.516, 17.345], [4.229, -12.897, 17.273], [6.983, -15.28, 17.223], [-0.036, -12.481, 17.33], [1.934, -14.758, 17.317], [8.615, -8.717, 17.283], [-2.152, -14.515, 17.332], [4.579, -8.53, 17.341], [8.793, -10.914, 17.034], [0.093, -10.263, 17.161], [2.476, -8.397, 17.167], [4.43, -10.708, 17.027], [6.315, -12.862, 16.371], [-2.14, -12.317, 17.165], [2.092, -12.612, 17.175], [4.058, -14.962, 17.043], [0.438, -6.165, 17.004], [-0.111, -14.672, 17.177], [6.64, -8.742, 17.152], [6.77, -8.676, 19.303], [8.876, -10.879, 19.229], [0.233, -6.107, 19.278], [2.411, -8.383, 19.321], [4.507, -10.714, 19.262], [6.658, -12.946, 19.38], [0.045, -10.329, 19.31], [2.16, -12.648, 19.308], [4.306, -14.944, 19.229], [-2.286, -12.361, 19.293], [-0.129, -14.666, 19.317], [6.708, -10.816, 19.298], [-2.22, -10.238, 19.304], [0.127, -8.218, 19.293], [2.271, -10.517, 19.327], [4.414, -12.827, 19.279], [6.624, -15.037, 19.217], [-0.051, -12.506, 19.324], [2.075, -14.807, 19.312], [9.062, -8.772, 19.25], [-2.334, -14.531, 19.319], [4.586, -8.532, 19.324], [6.762, -10.771, 21.374], [-2.244, -10.268, 21.374], [0.08, -8.256, 21.374], [2.259, -10.52, 21.374], [4.438, -12.784, 21.374], [6.616, -15.048, 21.374], [-0.065, -12.532, 21.374], [2.114, -14.796, 21.374], [9.086, -8.759, 21.374], [-2.389, -14.545, 21.374], [4.583, -8.507, 21.374], [9.013, -10.897, 21.374], [0.008, -10.394, 21.374], [2.332, -8.381, 21.374], [4.51, -10.646, 21.374], [6.689, -12.91, 21.374], [-2.316, -12.407, 21.374], [2.186, -12.658, 21.374], [4.365, -14.922, 21.374], [0.153, -6.117, 21.374], [-0.138, -14.671, 21.374], [6.834, -8.633, 21.374], [6.834, -8.633, 23.487], [9.013, -10.897, 23.487], [0.153, -6.117, 23.487], [2.332, -8.381, 23.487], [4.51, -10.646, 23.487], [6.689, -12.91, 23.487], [0.008, -10.394, 23.487], [2.186, -12.658, 23.487], [4.365, -14.922, 23.487], [-2.316, -12.407, 23.487], [-0.138, -14.671, 23.487], [6.762, -10.771, 23.487], [-2.244, -10.268, 23.487], [0.08, -8.256, 23.487], [2.259, -10.52, 23.487], [4.438, -12.784, 23.487], [6.616, -15.048, 23.487], [-0.065, -12.532, 23.487], [2.114, -14.796, 23.487], [9.086, -8.759, 23.487], [-2.389, -14.545, 23.487], [4.583, -8.507, 23.487]]}, "structure_relaxed_by_DFT": {"cell_angstrom": [[-4.793, -8.302, 0.0], [11.184, -2.767, 0.0], [0.0, 0.0, 28.987]], "elements": ["S", "S", "S", "S", "S", "S", "S", "S", "S", "S", "S", "S", "Ti", "Ti", "Ti", "Ti", "Ti", "Ti", "Ti", "Ti", "Ti", "Ti", "Ti", "Ti", "C", "C", "C", "C", "C", "C", "C", "C", "C", "C", "C", "C", "Ti", "Ti", "Ti", "Ti", "Ti", "Ti", "Ti", "Ti", "Ti", "Ti", "Ti", "Ti", "S", "S", "S", "S", "S", "S", "S", "S", "S", "S", "S", "S", "Ti", "Ti", "Ti", "Ti", "Ti", "Ti", "Ti", "Ti", "Ti", "Ti", "Ti", "Ti", "C", "C", "C", "C", "C", "C", "C", "C", "C", "C", "C", "C", "Ti", "Ti", "Ti", "Ti", "Ti", "Ti", "Ti", "Ti", "Ti", "Ti", "Ti", "Ti", "Ti", "Ti", "Ti", "Ti", "Ti", "Ti", "Ti", "Ti", "Ti", "Ti", "Ti", "N", "N", "N", "N", "N", "N", "N", "N", "N", "N", "N", "Ti", "Ti", "Ti", "Ti", "Ti", "Ti", "Ti", "Ti", "Ti", "Ti", "Ti", "N", "N", "N", "N", "N", "N", "N", "N", "N", "N", "N", "Ti", "Ti", "Ti", "Ti", "Ti", "Ti", "Ti", "Ti", "Ti", "Ti", "Ti", "N", "N", "N", "N", "N", "N", "N", "N", "N", "N", "N", "Ti", "Ti", "Ti", "Ti", "Ti", "Ti", "Ti", "Ti", "Ti", "Ti", "Ti", "N", "N", "N", "N", "N", "N", "N", "N", "N", "N", "N"], "positions_angstrom": [[3.195, -7.38, 5.5], [-0.0, -7.38, 5.5], [-3.196, -7.38, 5.5], [4.793, -4.612, 5.5], [1.597, -4.612, 5.5], [-1.598, -4.612, 5.5], [6.39, -7.38, 5.5], [6.39, -1.845, 5.5], [3.195, -1.845, 5.5], [-0.0, -1.845, 5.5], [7.988, -4.612, 5.5], [4.793, -10.147, 5.5], [1.597, -6.457, 7.004], [-1.599, -6.457, 7.004], [6.39, -9.224, 7.004], [3.194, -3.69, 7.004], [-0.001, -3.69, 7.004], [7.988, -6.457, 7.004], [4.792, -6.457, 7.004], [-0.001, -9.224, 7.004], [1.597, -0.922, 7.004], [9.585, -3.69, 7.004], [6.39, -3.69, 7.004], [3.194, -9.224, 7.004], [4.793, -8.302, 8.258], [1.597, -8.302, 8.258], [-1.598, -8.302, 8.258], [6.391, -5.534, 8.258], [3.195, -5.534, 8.258], [-0.0, -5.534, 8.258], [7.988, -8.302, 8.258], [7.988, -2.767, 8.258], [4.793, -2.767, 8.258], [1.597, -2.767, 8.258], [9.586, -5.534, 8.258], [6.391, -11.069, 8.258], [3.196, -7.38, 9.351], [0.0, -7.38, 9.351], [-3.195, -7.38, 9.351], [4.793, -4.612, 9.351], [1.598, -4.612, 9.351], [-1.598, -4.612, 9.351], [6.391, -7.38, 9.351], [6.391, -1.845, 9.351], [3.196, -1.845, 9.351], [0.0, -1.845, 9.351], [7.989, -4.612, 9.351], [4.793, -10.147, 9.351], [1.586, -6.468, 11.058], [-1.597, -6.458, 11.045], [6.391, -9.215, 11.062], [3.19, -3.708, 11.046], [-0.005, -3.681, 11.041], [7.982, -6.451, 11.052], [4.785, -6.474, 11.066], [-0.002, -9.243, 11.05], [1.608, -0.915, 11.044], [9.575, -3.66, 11.046], [6.379, -3.695, 11.056], [3.182, -9.224, 11.07], [3.169, -7.382, 12.764], [-0.018, -7.443, 12.718], [-3.187, -7.374, 12.742], [4.775, -4.648, 12.743], [1.555, -4.62, 12.728], [-1.592, -4.628, 12.726], [6.393, -7.369, 12.756], [6.385, -1.881, 12.757], [3.171, -1.884, 12.731], [-0.002, -1.782, 12.668], [8.001, -4.575, 12.733], [4.787, -10.09, 12.761], [4.767, -8.27, 13.93], [1.532, -8.337, 13.885], [-1.598, -8.386, 13.846], [6.418, -5.556, 13.871], [3.129, -5.558, 13.879], [-0.042, -5.506, 13.842], [-3.13, -5.545, 13.898], [7.993, -2.747, 13.898], [4.778, -2.869, 13.876], [1.573, -2.752, 13.819], [-1.61, -2.688, 13.791], [0.033, 0.08, 13.867], [1.418, -6.455, 14.931], [-1.476, -6.619, 14.938], [6.436, -9.085, 14.996], [3.077, -3.771, 15.004], [-0.06, -3.412, 14.886], [8.114, -6.466, 14.938], [4.758, -6.404, 15.023], [-0.064, -9.457, 14.987], [1.562, -0.929, 14.989], [9.706, -3.572, 14.958], [6.461, -3.817, 15.005], [3.091, -9.182, 14.986], [6.61, -10.922, 17.263], [-1.924, -10.181, 17.282], [0.46, -8.145, 17.284], [2.25, -10.509, 17.313], [4.237, -12.894, 17.254], [7.057, -15.227, 17.216], [-0.012, -12.485, 17.305], [1.922, -14.737, 17.288], [8.638, -8.694, 17.245], [-2.128, -14.525, 17.309], [4.586, -8.549, 17.319], [8.805, -10.896, 16.972], [0.08, -10.231, 17.133], [2.501, -8.418, 17.121], [4.464, -10.73, 17.018], [6.372, -12.923, 16.407], [-2.104, -12.307, 17.136], [2.101, -12.592, 17.138], [4.049, -14.95, 17.027], [0.48, -6.134, 17.028], [-0.098, -14.678, 17.155], [6.646, -8.745, 17.11], [6.776, -8.669, 19.248], [8.926, -10.867, 19.213], [0.259, -6.113, 19.257], [2.415, -8.38, 19.298], [4.542, -10.702, 19.252], [6.655, -12.951, 19.354], [0.063, -10.313, 19.278], [2.181, -12.648, 19.293], [4.301, -14.95, 19.214], [-2.243, -12.362, 19.274], [-0.103, -14.663, 19.304], [6.738, -10.818, 19.265], [-2.191, -10.236, 19.267], [0.115, -8.206, 19.261], [2.289, -10.517, 19.291], [4.434, -12.832, 19.245], [6.63, -15.038, 19.204], [-0.028, -12.504, 19.291], [2.076, -14.806, 19.283], [9.088, -8.768, 19.213], [-2.305, -14.531, 19.292], [4.591, -8.525, 19.288], [6.77, -10.77, 21.344], [-2.235, -10.267, 21.344], [0.089, -8.255, 21.344], [2.268, -10.519, 21.344], [4.446, -12.783, 21.344], [6.625, -15.047, 21.344], [-0.056, -12.531, 21.344], [2.122, -14.796, 21.344], [9.094, -8.758, 21.344], [-2.38, -14.544, 21.344], [4.592, -8.506, 21.344], [9.022, -10.896, 21.344], [0.016, -10.393, 21.344], [2.34, -8.38, 21.344], [4.519, -10.645, 21.344], [6.698, -12.909, 21.344], [-2.308, -12.406, 21.344], [2.195, -12.657, 21.344], [4.374, -14.921, 21.344], [0.162, -6.116, 21.344], [-0.129, -14.67, 21.344], [6.843, -8.632, 21.344], [6.843, -8.632, 23.456], [9.022, -10.896, 23.456], [0.162, -6.116, 23.456], [2.34, -8.38, 23.456], [4.519, -10.645, 23.456], [6.698, -12.909, 23.456], [0.016, -10.393, 23.456], [2.195, -12.657, 23.456], [4.374, -14.921, 23.456], [-2.308, -12.406, 23.456], [-0.129, -14.67, 23.456], [6.77, -10.77, 23.456], [-2.235, -10.267, 23.456], [0.089, -8.255, 23.456], [2.268, -10.519, 23.456], [4.446, -12.783, 23.456], [6.625, -15.047, 23.456], [-0.056, -12.531, 23.456], [2.122, -14.796, 23.456], [9.094, -8.758, 23.456], [-2.38, -14.544, 23.456], [4.592, -8.506, 23.456]]}, "notes_on_the_results": {"known_limit": "The work to part is the strained film's, while the metal's surface energy is the unstrained one. The contact angle, the cap on the work of adhesion and any interface energy therefore mix the two, and may be biased where the strain changes the film's area by over 5%, as it does in this cell. The size of that bias wasn't calculated. ", "warnings": ["The first layer has been pulled out of shape. For 1 of its 11 N, the nearest atom of the film's other layers is 2.96 Å away, against 2.11 Å as it was laid. Parting the film just behind that layer wasn't calculated."]}, "run_times": ["search of a film's placings with PET-MAD (184 atoms): 250 s on 16 vCPUs (AMD EPYC).", "r²SCAN+rVV10 relaxation of a slab, 5 runs (88 to 184 atoms): 64 to 1,005 s each on 16 vCPUs (AMD EPYC, Intel Xeon)."]}